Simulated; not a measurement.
{"formula": "BaCrS2", "space_group": "P4/nmm", "property": "relaxed structure and formation energy", "method": {"name": "r²SCAN", "program": "dft", "known_error": "On magnetic metals in our tests, it missed measured formation enthalpies by 0.08 eV per atom and volumes by 2% on average. Its competing phases and elements may have used any of our builds. Put on one zero, their energies agreed within 0.13 meV per atom in nine of ten, but about one magnetic run in fifty ended in another state."}, "notes": ["A learned potential took the relaxation's first steps, and DFT finished it. No distortion of lower symmetry was looked for, except any that an order of spins or orbitals brings, so the crystal may be unstable against one.", "The hull is built from a list of measured and predicted phases of these elements, in the same method. Most of those were relaxed by a learned potential and then loosely by DFT, which in a few left the potential's cell as it was.", "In our tests the cohesive energies of 22 transition metals missed by 0.4 eV per atom on average, and a compound carries its elements' errors in proportion.", "A label such as S1 counts that element's sites, in the structure's order.", "The formation energy is relative to bcc Ba, antiferromagnetic bcc Cr and orthorhombic S₈.", "Our list of phases has no other structure of this formula, so none was compared.", "The relaxed crystal is itself among the listed phases, one from the Materials Project.", "r²SCAN can give a metal moments that are too large, or that the real one lacks, and can choose the wrong order.", "r²SCAN puts the magnetic metals Cr, Fe and Co too low in energy beside many of their compounds, so this crystal's energy above the hull may be too high."], "caution": "Some of these results are doubtful; see the notes after them.", "values": {"formation_energy_eV_per_atom": -1.657, "energy_above_hull_meV_per_atom": 14, "cohesive_energy_eV_per_atom": 4.52, "band_gap_eV": 0.0, "states_at_fermi_level_per_eV_per_atom": 0.09, "unenhanced_sommerfeld_coefficient_mJ_per_K2_per_mol_of_atoms": 0.21, "density_g_per_cm3": 4.32, "volume_Å3_per_atom": 24.38, "magnetic_order": "antiferromagnetic", "kind_of_order_is_decided_in_this_method": false, "net_moment_μB_per_formula_unit": 0.0, "dimensions_of_bonding": 3, "is_polar": false, "nearest_neighbours_Å": {"Cr–S": 2.42, "Ba–S": 3.11}, "neighbours": {"Ba": "9 S (1 at 3.11, 4 at 3.28 and 4 at 3.67 Å) and 1 Cr at 3.62 Å", "Cr": "5 S (1 at 2.42 and 4 at 2.43 Å) [CrS₅ square pyramid]", "S1": "4 Cr at 2.43 Å and 4 Ba at 3.67 Å", "S2": "1 Cr at 2.42 Å and 5 Ba (1 at 3.11 and 4 at 3.28 Å)"}, "shortest_distances_of_other_pairs_Å": {"Cr–Cr": 3.61}, "lowest_mixture_of_other_formulas": [{"formula": "BaCr2S4", "space_group": "Pmmn", "share_of_atoms": 0.583, "formation_energy_eV_per_atom": -1.477, "structure_is_by_analogy": true}, {"formula": "BaS", "space_group": "Fm-3m", "share_of_atoms": 0.333, "formation_energy_eV_per_atom": -2.428, "structure_is_from": "the Materials Project"}, {"formula": "Cr", "share_of_atoms": 0.083}], "energy_above_that_mixture_meV_per_atom": 14}, "structure": {"origin_choice": 2, "cell": {"a": 4.616, "c": 9.154}, "sites": [["Ba", "2c", 0.25, 0.25, 0.3114], ["Cr", "2c", 0.25, 0.25, 0.916], ["S", "2a", 0.75, 0.25, 0], ["S", "2c", 0.25, 0.25, 0.6513]], "relaxed_in": "r²SCAN", "before_relaxation": {"source": "a calculated one from the Alexandria database", "space_group": "P4/nmm", "origin_choice": 2, "cell": {"a": 4.621, "c": 9.166}, "sites": [["Ba", "2c", 0.25, 0.25, 0.3102], ["Cr", "2c", 0.25, 0.25, 0.9143], ["S", "2a", 0.75, 0.25, 0], ["S", "2c", 0.25, 0.25, 0.6525]]}}, "notes_on_the_results": {"notes": ["The states at the Fermi level are averaged over about 0.1 eV. Its bands overlap so little that this average may be what gives it most of them, so they and the Sommerfeld coefficient are only rough.", "Through its 9 S, Ba shares faces with 4 Ba and 5 Cr, edges with 8 Ba, and corners with 4 Ba and 5 Cr. Through its 5 S, Cr shares faces with 5 Ba, edges with 4 Cr, and corners with 5 Ba and 4 Cr (Cr–S–Cr 143°).", "The magnetic order is undecided, since the lowest states are too close to rank with confidence.", "The Cr ions lie on a symmetry axis and, by a rough count from the net moment, may have their d level partly filled, and no run started from a Jahn–Teller distortion that alternates from ion to ion. So r²SCAN could have missed a gap that needs such a distortion, or an order of the orbitals or charges.", "It has no gap, as the valence and conduction bands overlap, by at least 0.06 eV.", "Its bands, in r²SCAN, touch or overlap only slightly, and that functional can close a real gap."]}, "run_times": {"relaxation_and_ground_state": ["The learned potential PET-OMat, first guess at the structure, which DFT may not use (8 atoms): 7 s on 4 vCPUs (AMD EPYC).", "r²SCAN single point, 6 runs (8 atoms, spin-polarised): from 8 s (75 k-points) to 22 s (512 k-points) on 4 vCPUs (AMD EPYC), summing to 87 s.", "r²SCAN single point, 5 runs (16 atoms, spin-polarised): from 8 s (144 k-points, light settings) to 16 s (256 k-points) on 16 vCPUs (AMD EPYC), summing to 52 s.", "r²SCAN relaxation (8 atoms, 192 k-points, spin-polarised, 5 steps): 11 s on 16 vCPUs (AMD EPYC).", "r²SCAN single point with band energies, 4 runs (16 atoms, 256 k-points, spin-polarised): from 11 s (bands at 24 k-points) to 31 s (bands at 210 k-points) on 16 vCPUs (AMD EPYC), summing to 87 s.", "Together these used 46 vCPU-minutes."]}}